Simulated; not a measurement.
{"series": "Responses to fields and strains: Hf0.5Zr0.5O2 with 1 Si on cation sites and n uncompensated anion vacancies, in a cell of 32 formula units, stress-free", "what_changes": "the number n", "about": "These values are gathered from the members' own records, and the series may have further members that aren't given here. A pair of members is compared in the methods that have both. The methods disagree on it if two put it in opposite orders, each by more than any stated margin, and it's otherwise too close to tell if one is within that margin. Signs are counted likewise. A percentage is null where the mean size is within the margin. Agreement between methods doesn't show that they're right.", "quantities": [{"quantity": "the polar phase's mean static permittivity", "methods_and_checks": ["DFT, for one domain at 0 K, from structures that the learned potential PET-MAD proposed. Each functional has its own relaxations. Against measurements, the static permittivity of stress-free cells in r²SCAN+rVV10 had errors of −31 to +145% (8 values) in HfO2 and its alloys and −11 to +27% (6 values) in ZrO2 and its alloys."], "members": [{"member": "n = 0 (Zr16Hf15SiO64)", "r²SCAN+rVV10": 23.0, "r²SCAN": 23.9, "PBEsol": 24.3, "LDA": 22.8, "HSE06": 23.0}, {"member": "n = 1 (Zr16Hf15SiO63)", "r²SCAN+rVV10": 22.9, "r²SCAN": 23.6, "PBEsol": 24.3, "LDA": 23.0, "HSE06": 22.7}, {"member": "n = 2 (Zr16Hf15SiO62)", "r²SCAN+rVV10": 23.5, "r²SCAN": 24.2, "PBEsol": 25.1, "LDA": 24.1, "HSE06": 23.3}], "agreement": {"margin": 0.2, "all methods": {"on_each_member's_sign": {"agree": 3, "disagree": 0}, "on_each_pair's_order": {"agree": 2, "disagree": 0, "too_close_to_tell": 1}}, "r²SCAN against r²SCAN+rVV10": {"on_each_member's_sign": {"agree": 3, "disagree": 0}, "on_each_pair's_order": {"agree": 2, "disagree": 0, "too_close_to_tell": 1}, "mean_difference": 0.767, "mean_absolute_difference_as_percent_of_the_mean_size": 3.3, "mean_absolute_difference_in_changes_between_members_as_percent_of_their_mean_size": 33.3}, "PBEsol against r²SCAN+rVV10": {"on_each_member's_sign": {"agree": 3, "disagree": 0}, "on_each_pair's_order": {"agree": 2, "disagree": 0, "too_close_to_tell": 1}, "mean_difference": 1.43, "mean_absolute_difference_as_percent_of_the_mean_size": 6.2, "mean_absolute_difference_in_changes_between_members_as_percent_of_their_mean_size": 50.0}, "LDA against r²SCAN+rVV10": {"on_each_member's_sign": {"agree": 3, "disagree": 0}, "on_each_pair's_order": {"agree": 2, "disagree": 0, "too_close_to_tell": 1}, "mean_difference": 0.167, "mean_absolute_difference_as_percent_of_the_mean_size": 1.3, "mean_absolute_difference_in_changes_between_members_as_percent_of_their_mean_size": 133.3}, "HSE06 against r²SCAN+rVV10": {"on_each_member's_sign": {"agree": 3, "disagree": 0}, "on_each_pair's_order": {"agree": 2, "disagree": 0, "too_close_to_tell": 1}, "mean_difference": -0.133, "mean_absolute_difference_as_percent_of_the_mean_size": 0.6, "mean_absolute_difference_in_changes_between_members_as_percent_of_their_mean_size": 33.3}}}, {"quantity": "the polar phase's e33, in C/m²", "methods_and_checks": ["DFT, for one domain at 0 K, from structures that the learned potential PET-MAD proposed. Each functional has its own relaxations. Signs are for an axis along the polarisation, as counted from the fluorite structure. This quantity wasn't checked against measurements in HfO2 or ZrO2."], "members": [{"member": "n = 0 (Zr16Hf15SiO64)", "r²SCAN+rVV10": -1.31, "r²SCAN": -1.14, "PBEsol": -1.23, "LDA": -1.45, "HSE06": -1.11}, {"member": "n = 1 (Zr16Hf15SiO63)", "r²SCAN+rVV10": -1.25, "r²SCAN": -1.13, "PBEsol": -1.16, "LDA": -1.34, "HSE06": -1.12}, {"member": "n = 2 (Zr16Hf15SiO62)", "r²SCAN+rVV10": -1.27, "r²SCAN": -1.14, "PBEsol": -1.21, "LDA": -1.39, "HSE06": -1.13}], "agreement": {"margin": 0.015, "all methods": {"on_each_member's_sign": {"agree": 3, "disagree": 0}, "on_each_pair's_order": {"agree": 0, "disagree": 1, "too_close_to_tell": 2}}, "r²SCAN against r²SCAN+rVV10": {"on_each_member's_sign": {"agree": 3, "disagree": 0}, "on_each_pair's_order": {"agree": 0, "disagree": 0, "too_close_to_tell": 3}, "mean_difference": 0.14, "mean_absolute_difference_as_percent_of_the_mean_size": 11.0, "mean_absolute_difference_in_changes_between_members_as_percent_of_their_mean_size": 83.3}, "PBEsol against r²SCAN+rVV10": {"on_each_member's_sign": {"agree": 3, "disagree": 0}, "on_each_pair's_order": {"agree": 3, "disagree": 0}, "mean_difference": 0.0767, "mean_absolute_difference_as_percent_of_the_mean_size": 6.0, "mean_absolute_difference_in_changes_between_members_as_percent_of_their_mean_size": 50.0}, "LDA against r²SCAN+rVV10": {"on_each_member's_sign": {"agree": 3, "disagree": 0}, "on_each_pair's_order": {"agree": 3, "disagree": 0}, "mean_difference": -0.117, "mean_absolute_difference_as_percent_of_the_mean_size": 9.1, "mean_absolute_difference_in_changes_between_members_as_percent_of_their_mean_size": 83.3}, "HSE06 against r²SCAN+rVV10": {"on_each_member's_sign": {"agree": 3, "disagree": 0}, "on_each_pair's_order": {"agree": 0, "disagree": 1, "too_close_to_tell": 2}, "mean_difference": 0.157, "mean_absolute_difference_as_percent_of_the_mean_size": 12.3, "mean_absolute_difference_in_changes_between_members_as_percent_of_their_mean_size": 116.7}}}, {"quantity": "the polar phase's d33 with its plane clamped, in pm/V", "methods_and_checks": ["DFT, for one domain at 0 K, from structures that the learned potential PET-MAD proposed. Each functional has its own relaxations. Signs are for an axis along the polarisation, as counted from the fluorite structure. This quantity wasn't checked against measurements in HfO2 or ZrO2."], "members": [{"member": "n = 0 (Zr16Hf15SiO64)", "r²SCAN+rVV10": -3.48, "r²SCAN": -3.01, "PBEsol": -3.4, "LDA": -3.88, "HSE06": -2.86}, {"member": "n = 1 (Zr16Hf15SiO63)", "r²SCAN+rVV10": -3.37, "r²SCAN": -3.04, "PBEsol": -3.26, "LDA": -3.65, "HSE06": -2.92}, {"member": "n = 2 (Zr16Hf15SiO62)", "r²SCAN+rVV10": -3.46, "r²SCAN": -3.08, "PBEsol": -3.43, "LDA": -3.89, "HSE06": -2.98}], "agreement": {"margin": 0.05, "all methods": {"on_each_member's_sign": {"agree": 3, "disagree": 0}, "on_each_pair's_order": {"agree": 0, "disagree": 1, "too_close_to_tell": 2}}, "r²SCAN against r²SCAN+rVV10": {"on_each_member's_sign": {"agree": 3, "disagree": 0}, "on_each_pair's_order": {"agree": 0, "disagree": 0, "too_close_to_tell": 3}, "mean_difference": 0.393, "mean_absolute_difference_as_percent_of_the_mean_size": 11.4, "mean_absolute_difference_in_changes_between_members_as_percent_of_their_mean_size": 127.3}, "PBEsol against r²SCAN+rVV10": {"on_each_member's_sign": {"agree": 3, "disagree": 0}, "on_each_pair's_order": {"agree": 2, "disagree": 0, "too_close_to_tell": 1}, "mean_difference": 0.0733, "mean_absolute_difference_as_percent_of_the_mean_size": 2.1, "mean_absolute_difference_in_changes_between_members_as_percent_of_their_mean_size": 72.7}, "LDA against r²SCAN+rVV10": {"on_each_member's_sign": {"agree": 3, "disagree": 0}, "on_each_pair's_order": {"agree": 2, "disagree": 0, "too_close_to_tell": 1}, "mean_difference": -0.37, "mean_absolute_difference_as_percent_of_the_mean_size": 10.8, "mean_absolute_difference_in_changes_between_members_as_percent_of_their_mean_size": 136.4}, "HSE06 against r²SCAN+rVV10": {"on_each_member's_sign": {"agree": 3, "disagree": 0}, "on_each_pair's_order": {"agree": 1, "disagree": 1, "too_close_to_tell": 1}, "mean_difference": 0.517, "mean_absolute_difference_as_percent_of_the_mean_size": 15.0, "mean_absolute_difference_in_changes_between_members_as_percent_of_their_mean_size": 154.5}}}, {"quantity": "the tetragonal phase's mean static permittivity", "methods_and_checks": ["DFT, for one domain at 0 K, from structures that the learned potential PET-MAD proposed. Each functional has its own relaxations. Against measurements, the static permittivity of stress-free cells in r²SCAN+rVV10 had errors of −31 to +145% (8 values) in HfO2 and its alloys and −11 to +27% (6 values) in ZrO2 and its alloys."], "members": [{"member": "n = 0 (Zr16Hf15SiO64)", "note": "In r²SCAN and HSE06 the tetragonal cell has distorted with the cell's own period, and only 52% of the Hf and Zr that could have eight bonds keep them. That can halve its permittivity. The other methods are in a less distorted form.", "r²SCAN+rVV10": 51.2, "r²SCAN": 34.5, "PBEsol": 52.1, "LDA": 37.4, "HSE06": 30.3}, {"member": "n = 1 (Zr16Hf15SiO63)", "r²SCAN+rVV10": 49.9, "r²SCAN": 72.9, "PBEsol": 50.6, "LDA": 36.8, "HSE06": 62.6}, {"member": "n = 2 (Zr16Hf15SiO62)", "note": "In r²SCAN and HSE06 the tetragonal cell has distorted with the cell's own period, and only 52% of the Hf and Zr that could have eight bonds keep them. That can halve its permittivity. The other methods are in a less distorted form.", "r²SCAN+rVV10": 45.7, "r²SCAN": 34.7, "PBEsol": 47.5, "LDA": 38.1, "HSE06": 33.2}], "agreement": {"margin": 0.4, "all methods": {"on_each_member's_sign": {"agree": 3, "disagree": 0}, "on_each_pair's_order": {"agree": 0, "disagree": 3}}, "r²SCAN against r²SCAN+rVV10": {"on_each_member's_sign": {"agree": 3, "disagree": 0}, "on_each_pair's_order": {"agree": 1, "disagree": 1, "too_close_to_tell": 1}, "mean_difference": -1.57, "mean_absolute_difference_as_percent_of_the_mean_size": 34.5, "mean_absolute_difference_in_changes_between_members_as_percent_of_their_mean_size": 721.8}, "PBEsol against r²SCAN+rVV10": {"on_each_member's_sign": {"agree": 3, "disagree": 0}, "on_each_pair's_order": {"agree": 3, "disagree": 0}, "mean_difference": 1.13, "mean_absolute_difference_as_percent_of_the_mean_size": 2.3, "mean_absolute_difference_in_changes_between_members_as_percent_of_their_mean_size": 20.0}, "LDA against r²SCAN+rVV10": {"on_each_member's_sign": {"agree": 3, "disagree": 0}, "on_each_pair's_order": {"agree": 1, "disagree": 2}, "mean_difference": -11.5, "mean_absolute_difference_as_percent_of_the_mean_size": 23.5, "mean_absolute_difference_in_changes_between_members_as_percent_of_their_mean_size": 112.7}, "HSE06 against r²SCAN+rVV10": {"on_each_member's_sign": {"agree": 3, "disagree": 0}, "on_each_pair's_order": {"agree": 1, "disagree": 2}, "mean_difference": -6.9, "mean_absolute_difference_as_percent_of_the_mean_size": 31.4, "mean_absolute_difference_in_changes_between_members_as_percent_of_their_mean_size": 610.9}}}, {"quantity": "the monoclinic phase's mean static permittivity", "methods_and_checks": ["DFT, for one domain at 0 K, from structures that the learned potential PET-MAD proposed. Each functional has its own relaxations. Against measurements, the static permittivity of stress-free cells in r²SCAN+rVV10 had errors of −31 to +145% (8 values) in HfO2 and its alloys and −11 to +27% (6 values) in ZrO2 and its alloys."], "members": [{"member": "n = 0 (Zr16Hf15SiO64)", "r²SCAN+rVV10": 18.2, "r²SCAN": 18.5, "PBEsol": 19.2, "LDA": 18.9, "HSE06": 17.8}, {"member": "n = 1 (Zr16Hf15SiO63)", "note": "Its own record lists a doubt. In LDA the monoclinic phase's gap is under 0.6 eV, where a functional's error in the gap can weigh heavily on the responses.", "r²SCAN+rVV10": 18.4, "r²SCAN": 18.6, "PBEsol": 19.4, "LDA": 19.2, "HSE06": 17.9}, {"member": "n = 2 (Zr16Hf15SiO62)", "r²SCAN+rVV10": 19.5, "r²SCAN": 19.7, "PBEsol": 20.5, "LDA": 19.7, "HSE06": 18.8}], "agreement": {"margin": 0.2, "all methods": {"on_each_member's_sign": {"agree": 3, "disagree": 0}, "on_each_pair's_order": {"agree": 2, "disagree": 0, "too_close_to_tell": 1}}, "r²SCAN against r²SCAN+rVV10": {"on_each_member's_sign": {"agree": 3, "disagree": 0}, "on_each_pair's_order": {"agree": 2, "disagree": 0, "too_close_to_tell": 1}, "mean_difference": 0.233, "mean_absolute_difference_as_percent_of_the_mean_size": 1.2, "mean_absolute_difference_in_changes_between_members_as_percent_of_their_mean_size": 7.7}, "PBEsol against r²SCAN+rVV10": {"on_each_member's_sign": {"agree": 3, "disagree": 0}, "on_each_pair's_order": {"agree": 2, "disagree": 0, "too_close_to_tell": 1}, "mean_difference": 1.0, "mean_absolute_difference_as_percent_of_the_mean_size": 5.3, "mean_absolute_difference_in_changes_between_members_as_percent_of_their_mean_size": 0.0}, "LDA against r²SCAN+rVV10": {"on_each_member's_sign": {"agree": 3, "disagree": 0}, "on_each_pair's_order": {"agree": 2, "disagree": 0, "too_close_to_tell": 1}, "mean_difference": 0.567, "mean_absolute_difference_as_percent_of_the_mean_size": 3.0, "mean_absolute_difference_in_changes_between_members_as_percent_of_their_mean_size": 46.2}, "HSE06 against r²SCAN+rVV10": {"on_each_member's_sign": {"agree": 3, "disagree": 0}, "on_each_pair's_order": {"agree": 2, "disagree": 0, "too_close_to_tell": 1}, "mean_difference": -0.533, "mean_absolute_difference_as_percent_of_the_mean_size": 2.9, "mean_absolute_difference_in_changes_between_members_as_percent_of_their_mean_size": 23.1}}}]}